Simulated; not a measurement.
{"formula": "BaSc(PO4)2", "space_group": "P-3m1", "property": "lattice thermal conductivity", "of": {"temperature_K": 300}, "method": {"name": "harmonic phonons by finite displacements in r²SCAN", "program": "Our DFT code for the forces and phonopy 4.13 for the interpolation, with our own scripts for the force constants and sums", "known_error": "In our tests of r²SCAN, 11 of 136 crystals with a measured structure had an imaginary mode, and in 7 crystals whose lowest mode was at 20i to 73i cm⁻¹, VASP's lay within 9 cm⁻¹ of it."}, "notes": ["The electrons are smeared by 0.15 eV, which weakens any anomaly that comes from the Fermi surface.", "The k-points can move a metal's low modes far: in our tests a denser mesh raised one by half in one metal, and made a large imaginary one real in another.", "The spectrum is that of this magnetic state, and weak moments that the real metal lacks could hide an instability.", "The remaining notes are on the crystal's structure and ground state.", "r²SCAN can give a metal moments that are too large, or that the real one lacks, and can choose the wrong order."], "caution": "The crystal's structure or ground state is in some doubt; see the notes after the results.", "values": {"conductivity_W_per_m_K": null}, "structure": {"cell": {"a": 5.283, "c": 7.412}, "sites": [["Ba", "1a", 0, 0, 0], ["Sc", "1b", 0, 0, 0.5], ["P", "2d", "1/3", "2/3", 0.2559], ["O", "2d", "1/3", "2/3", 0.049], ["O", "6i", 0.1752, 0.8248, 0.3234]], "relaxed_in": "r²SCAN", "starting_structure": "a calculated one from the Alexandria database"}, "ground_state": {"method": "r²SCAN", "program": "our DFT code", "energy_above_hull_meV_per_atom": 97, "magnetic_order": "ferromagnetic", "kind_of_order_is_decided_in_this_method": false}, "notes_on_the_results": {"notes": ["No conductivity was calculated, since the Boltzmann equation needs every phonon to be real.", "There are imaginary modes at 3 of the 4 wavevectors that were calculated. The lowest calculated mode is 31i cm⁻¹ at A. It has 56% of its kinetic energy on O, 29% on P and 15% on Sc, and moves the atoms mostly perpendicular to c. O moves furthest. So in r²SCAN the crystal would distort at 0 K, but that functional can invent such a mode in a magnetic metal. In our test it gave a stable ferromagnet (hcp Co) a mode of about 250i cm⁻¹ in two codes, where PBEsol has a real one at 266 cm⁻¹.", "The remaining notes are on the crystal's structure and ground state.", "The magnetic order is undecided, since a rougher run with opposed spins, which are slight within the atomic spheres, ended near or below parallel spins and wasn't followed up.", "The ground state's Fermi level lies about 0.2 eV below a gap of about 4.9 eV, with 1 hole between them for every 12 atoms. The crystal's carriers and moments are those of holes in its anions' p bands. A functional without exact exchange spreads such holes too far, and so can a hybrid on the same symmetric structure. A real crystal would probably trap them, on single anions or in bonds between two, and not be a magnetic metal."]}, "run_times": {"this_property": ["Our DFT code, r²SCAN single point, 72 runs (spin-polarised): from 11 s (12 atoms, 384 k-points) to 2.5 min (24 atoms, 432 k-points) on 16 vCPUs (AMD EPYC), summing to 97 min.", "phonopy, phonon spectrum and thermal properties from given force constants (12 atoms): 2 s on 4 vCPUs (Intel Xeon).", "phonopy, phonon density of states from given force constants (12 atoms): 2 s on 4 vCPUs (Intel Xeon).", "Together these used 26 vCPU-hours."]}}